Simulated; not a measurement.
{"formula": "La3Pd2Zn4", "space_group": "C2/m", "property": "Bader charges", "method": {"name": "r²SCAN, with Bader's analysis of the density", "program": "our DFT code", "known_error": "In our tests on over 100 crystals, our DFT code's and VASP's mean charges of an element differed by 0.01 e in the median, and by about 0.3 e at most, in perchlorates, where our DFT code's match a calculation with all the electrons."}, "notes": ["Sites are numbered by element in the order of the structure's list, and are given only where an element's atoms differ by 0.05 e or more.", "A Bader charge is not an oxidation state: in a salt it's usually smaller, and in an alloy it also counts how the atoms share the space.", "Our own script averages the atoms' charges, and gives any maximum of the density on a bond between two like atoms of a non-metal or metalloid to those atoms.", "Electrons between the atoms, as in an electride, count as an atom's unless the density has a maximum there."], "structure": {"cell": {"a": 11.147, "b": 4.459, "c": 8.696, "beta": 109.99}, "sites": [["La", "2a", 0, 0, 0], ["La", "4i", 0.3241, 0, 0.3414], ["Pd", "4i", 0.3939, 0, 0.7278], ["Zn", "4i", 0.0425, 0, 0.3797], ["Zn", "4i", 0.2756, 0, 0.9447]], "relaxed_in": "r²SCAN", "starting_structure": "a calculated one from the Alexandria database"}, "values": {"mean_charges_e": {"La": 1.44, "Pd": -1.22, "Zn": -0.47}, "charges_of_unlike_sites_e": {"Zn1": -0.42, "Zn2": -0.52}, "mean_basin_volumes_Å3": {"La": 23.1, "Pd": 25.9, "Zn": 20.5}}, "ground_state": {"method": "r²SCAN", "program": "our DFT code", "energy_above_hull_meV_per_atom": 24, "magnetic_order": "none"}, "run_times": {"this_property": ["Our DFT code, r²SCAN single point with Bader charges (9 atoms, 480 k-points): 20 s on 16 vCPUs (AMD EPYC)."]}}